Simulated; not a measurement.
{"formula": "Li2MoO4", "space_group": "R-3", "property": "relaxed structure and ground state", "method": {"name": "revPBE+D3", "program": "dft", "in_general": "The crystal is relaxed with density functional theory in a plane-wave PAW code, using revPBE+D3, with spin. That is revPBE, a GGA functional, with the D3(BJ) correction for dispersion forces. DFT starts from a learned potential's guess (PET-MAD or PET-OMat) where that lies near the starting structure, and from the starting structure too where the guess goes far. A few collinear magnetic orders are tried wherever a moment survives, and the relaxation keeps the starting symmetry unless such an order lowers it. All this is at 0 K, for perfectly ordered crystals, without zero-point energy, spin–orbit coupling or a Hubbard U."}, "structure": {"cell": {"a": 14.323, "c": 9.569}, "sites": [["Li", "18f", 0.0197, 0.2124, 0.4146], ["Li", "18f", 0.0238, 0.2143, 0.0847], ["Mo", "18f", 0.0194, 0.2144, 0.7494], ["O", "18f", 0.0017, 0.3285, 0.7488], ["O", "18f", 0.0882, 0.2136, 0.595], ["O", "18f", 0.089, 0.2136, 0.9033], ["O", "18f", 0.0981, 0.2092, 0.2504]], "relaxed_in": "revPBE+D3", "starting_structure": "a measured one from the Crystallography Open Database", "before_relaxation": {"space_group": "R-3", "cell": {"a": 14.318, "c": 9.576}, "sites": [["Li", "18f", 0.0194, 0.2117, 0.4139], ["Li", "18f", 0.0242, 0.2136, 0.0851], ["Mo", "18f", 0.0193, 0.2151, 0.7494], ["O", "18f", 0.0019, 0.3283, 0.7487], ["O", "18f", 0.0875, 0.2138, 0.5965], ["O", "18f", 0.0889, 0.2145, 0.9019], ["O", "18f", 0.0996, 0.2098, 0.2502]]}}, "values": {"volume_Å3_per_atom": 13.49, "density_g_per_cm3": 3.06, "formation_energy_eV_per_atom": -2.104, "band_gap_eV": 4.39, "least_direct_gap_eV": 4.42, "magnetic_order": "none"}, "measured": ["Measured at 150 K: a = 14.318 Å and c = 9.576 Å (Yip et al., Dalton Transactions, 2009; COD 7024042). The relaxed volume is the same. In the measured cell, the relaxed fractional coordinates put every atom within 0.02 Å of its measured place."], "notes_on_the_results": {"notes": ["Relaxed Li₂MoO₄: space group R-3, 42 atoms in the primitive cell, 13.49 Å³ per atom, 3.06 g/cm³", "Neighbours: Li1 and Li2 have 4 O at 1.93 to 1.98 Å [LiO₄ tetrahedron, angles 100 to 117°]. Mo has 4 O (1 at 1.77 and 3 at 1.78 Å) [MoO₄ tetrahedron]. O1, O2, O3 and O4 have 1 Mo at 1.77 to 1.78 Å and 2 Li at 1.93 to 1.98 Å. The shortest Li–Li distance is 3.16 Å and Li–Mo 3.20 Å.", "Formation energy: −2.104 eV per atom, from bcc Li (space group Im-3m), bcc Mo (space group Im-3m) and O₂ molecules.", "Magnetism: no moments survive from a start with parallel spins.", "Band gap (revPBE+D3): 4.39 eV, indirect, from Γ to a point near k = (0.98, −0.01, 0.03). The least direct gap is 4.42 eV, at a point near k = (0.27, −0.07, 0.13). Here k is in the reciprocal axes of the conventional cell."]}, "run_times": {"this_calculation": ["The learned potential PET-MAD, first guess at the structure, which DFT may not use (42 atoms): 11 s on 4 vCPUs (AMD EPYC).", "revPBE+D3 single point, 2 runs (42 atoms): 12 s (3×3×3 k-mesh, spin-polarised) and 14 s (80 k-points) on 16 vCPUs (Intel Xeon).", "revPBE+D3 relaxation (42 atoms, 3×3×3 k-mesh, 5 steps): 9 s on 16 vCPUs (Intel Xeon).", "revPBE+D3 single point with band energies, 2 runs (42 atoms, 3×3×3 k-mesh): 33 s (bands at 79 k-points) and 35 s (bands at 47 k-points) on 16 vCPUs (Intel Xeon).", "s-dftd3, D3 dispersion energies at several volumes (42 atoms): 1 s on 4 vCPUs (AMD EPYC).", "Together these used 28 vCPU-minutes."]}}